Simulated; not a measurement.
{"formula": "PdSeO3", "space_group": "P2_1/m", "property": "point defect", "of": {"defect": "C on O's site", "site": ["O", "2e", 0.2926, 0.25, 0.9411]}, "method": {"name": "HSE06 supercell at one k-point, with the atoms held where r²SCAN+rVV10 left them after a search in PBEsol, and corrected for its size", "program": "VASP 6.6.1, with our DFT code for the band gap and the permittivities, and pydefect 0.10.1 for the correction", "known_error": "Only two deep acceptors' levels were checked, which were 0.06 and 0.13 eV deeper than measured."}, "notes": ["Only the nearest neighbours are listed, so longer bonds may be left out.", "In such a compound of Pd, HSE06's gap may be too wide as well as too narrow, and the levels' depths err with it.", "The remaining notes are on the crystal's structure and ground state.", "In our tests on compounds of Rh, Ir, Pd, Pt or Au with oxygen or a halogen, the gap in r²SCAN+rVV10 was typically 30 to 50% narrower than HSE06's, which may itself be too wide."], "caution": "Some of these results are doubtful; see the notes after them.", "values": {"host_band_gap_eV": 2.84, "stable_charges": [0, -1], "further_charges_may_be_stable": true, "transition_levels": [{"charges": "0/-1", "above_valence_band_eV": 1.88, "below_conduction_band_eV": 0.96}]}, "structure": {"cell": {"a": 3.87, "b": 6.385, "c": 6.112, "beta": 96.4}, "sites": [["Pd", "2a", 0, 0, 0], ["Se", "2e", 0.4376, 0.25, 0.6696], ["O", "2e", 0.2926, 0.25, 0.9411], ["O", "4f", 0.2966, 0.5395, 0.2901]], "relaxed_in": "r²SCAN+rVV10", "starting_structure": "a measured one from the Crystallography Open Database"}, "ground_state": {"method": "r²SCAN+rVV10", "program": "our DFT code", "energy_above_hull_meV_per_atom": 5, "magnetic_order": "none"}, "notes_on_the_results": {"notes": ["Charges from 0 to −2 were calculated, in a supercell of 60 atoms whose images lie 9.9 Å apart. There, at one mean-value k-point, away from Γ, VASP relaxed ten defect structures with PBEsol, and then, with r²SCAN+rVV10, the best at each charge that the defect held. A relaxation stops, often at its first step in the second functional, once it is predicted to gain under 4 meV more in the first or 8 meV in the second, and that gain is counted. One that runs out of steps may have up to 50 meV left. The size correction (after Kumagai and Oba) uses a static permittivity of 5.1 to 7.5 by axis. Of two sites it is on the one that is lowest at a charge of −2, by 1.52 eV in PBEsol. Its other charges were started only there, and on another site its levels may differ.", "VASP then ran HSE06 on three of the defect's structures and on the perfect cell, with the atoms held. Those are the states that were stable in r²SCAN or might become so, and the hybrid hasn't tested any other charge. The valence-band top is the perfect cell's highest level, moved by r²SCAN's step from its k-point to the true top, and the gap of 2.8 eV is HSE06's by our DFT code.", "As the Fermi level rises through the gap, the defect's charge goes from 0 to −1. (0/−1) lies 1.88 eV above the valence-band top and 0.96 eV below the conduction-band bottom. No positive state was found to be stable in the gap.", "Counting from the valence-band top, the study from r²SCAN+rVV10's energies, in the same gap, has (0/−1) at 1.85 eV.", "At a charge of −1, with one unpaired electron and 48% of the atoms' spin on one C, it has 2 Pd at 1.90 Å and 1 Se at 1.92 Å, where O had 1 Se at 1.81 Å and 2 Pd at 2.01 Å. At a charge of 0, it has 2 Pd at 1.84 Å and 1 Se at 1.97 Å, where O had 1 Se at 1.81 Å and 2 Pd at 2.01 Å.", "No run was made at a positive charge, since the search stops where PBEsol shows no level of the defect's own for more holes, so such a state isn't ruled out. Not every starting structure settled in the search for a distortion that traps a hole at a charge of −2, so a lower state at a charge of −1 may have been missed."]}, "run_times": {"this_property": ["Our DFT code, r²SCAN single point, 2 runs (10 atoms): 4 s (60 k-points) and 9 s (240 k-points) on 4 vCPUs (Intel Xeon 6975P-C).", "Our DFT code, r²SCAN single point with band energies, 4 runs (10 atoms): from 6 s (60 k-points, bands at 29 k-points) to 31 s (60 k-points, bands at 144 k-points) on 4 vCPUs (Intel Xeon), summing to 61 s.", "Our DFT code, HSE06 single point with band energies (10 atoms, 112 k-points, bands at 3 k-points): 76 s on 16 vCPUs (AMD EPYC).", "Our DFT code, r²SCAN DFPT Γ-point phonons, permittivity and Born charges with their ground state (10 atoms, 108 k-points, further k-points of its own for the field's response): 64 s on 4 vCPUs (AMD EPYC 9R45).", "pydefect, finite-size charge corrections, 11 runs: 2 to 3 s each on 4 vCPUs, summing to 24 s.", "Its runs, timed or not, include those on the perfect crystal, and the semilocal search for the defect's structures."]}}